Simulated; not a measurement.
{"title": "Surface group's replacement, on AlN(10-10), with one NH₂ on each top Al and one H on each top N: MeOH replaces a surface NH₂ with OMe, releasing NH₃", "sort": "surface group's replacement", "process": "Steps of this sort occur in a surface's treatment before or during atomic layer deposition. These molecules and this surface are one of many combinations that were calculated for comparison, and need not be a working process.", "equation": "NH₂* + MeOH → OMe* + NH₃", "notation": "A star marks what is bound to the surface.", "surface": "AlN(10-10), with one NH₂ on each top Al and one H on each top N", "molecules": ["MeOH, methanol", "NH₃, ammonia"], "series": [{"series": "on several surfaces: MeOH replaces a surface NH₂ with OMe, releasing NH₃", "what_changes": "the surface", "here": "AlN(10-10), with one NH₂ on each top Al and one H on each top N"}, {"series": "on AlN(10-10), with one NH₂ on each top Al and one H on each top N: HY replaces a surface NH₂ with Y, releasing NH₃", "what_changes": "the molecule HY", "here": "MeOH"}], "method": {"slab": "The slab was cut from the bulk crystal, with 4 bilayers and the same ending on its back. That and the lowest 2 bilayers are held. The best arrangements from annealing with the learned potential PET-MAD-S were at most 0.01 eV lower in DFT. The cell has r²SCAN+rVV10's own lattice constants. For this record DFT relaxed all but the 72 held atoms of the slab's 144 (Al₄₈N₆₀H₃₆), in a periodic cell of 10.56 by 9.95 Å at 118° (0.93 nm²) that is 30 Å high. Any DFT that went into making the slab beforehand, as for its lattice constants, was done in our DFT code, another plane-wave PAW code.", "dft": "Plane-wave PAW DFT in VASP 6.6.1, with a cutoff of 500 eV, the Γ point alone, Gaussian smearing of 0.01 eV and a dipole correction. Each gas is one molecule in a box, at the same cutoff. The PAW datasets are VASP's Al, C_GW_new, H_GW, N_GW_new and O_GW_new, whose projectors are applied in real space on slabs. Structures were converged on r²SCAN+rVV10's own forces, to 0.03 eV/Å unless a doubt says otherwise, by our optimiser, in which a learned potential only chooses the next point. Each energy is then a single point from a fresh start, with its total moment held at a whole number. Where a closed shell on a slab had orbitals that polarise easily, or a narrow gap, a start with opposed moments was tried too, and a triplet if that won, if the gap was narrow or, in r²SCAN+rVV10, if one atom had filled and empty levels close together. A molecule with a small gap was tried at other total moments. Other methods began from r²SCAN+rVV10's moments, and on a slab kept an open shell's total. The lowest state is given, and that search can miss a lower one. The values in HSE06-D3(BJ), rev-vdW-DF2 and RPBE are such single points on r²SCAN+rVV10's structures, and not those methods' own minima or saddles. RPBE has no dispersion term, so can put a state that dispersion binds, as it does a large adsorbed molecule, far too high. Short launches in RPBE start each run, seed its spins, and print the charges of r²SCAN+rVV10's orbitals, which they then hold still. Their energies and forces, of which VASP can warn, aren't used.", "search": "Paths were searched with the potential PET-MAD (PET-MAD-S 1.6, learned from r²SCAN without spin), with D3(BJ) added. From 2 choices of reacting atoms it relaxed 206 poses with the bonds half made, tried to climb from 22 of them to saddles, and drove the bonds from 20 other starts, and found 39 paths, repeats included. The choices were of these sorts: in place of an NH₂ bonded to one Al, with the molecule's hydrogen going straight to the NH₂; in place of an NH₂ bonded to one Al, with the molecule's proton passed on by an NH₂ bonded to one Al. A second learned potential made 134 further searches for saddles and relaxed 200 poses of the adsorbed gas. The path that is given began as the second potential's proposal. 7 of the lowest paths were then tried in DFT. The record gives one that runs downhill from the gas if there is one, and otherwise the lowest, preferring those without side reactions. Each saddle has a negative curvature in DFT, and was followed down on both sides. A lower path, or another reaction altogether, may exist. Any barrier between the gas and the path's start wasn't searched for in DFT.", "zero_point_terms": "They are harmonic, from the vibrations of 14 atoms at and around the reacting bonds, with all the others held. Each is for r²SCAN+rVV10's own states, and needn't suit a method whose value is between others. DFT's are from central differences of 0.03 Å, which soften the turning of an X–H, so that a free H₂'s or HF's reads up to about 200i cm⁻¹. "}, "known_errors": ["This sort of step hasn't been checked against measurements. Where 17 of our saddles' energies from the gas were set against experiments, mostly for small molecules on silicon and metals, r²SCAN+rVV10 was off by 0.38 eV on average (70% of their mean size), and too low in 16. On the same structures the error was 0.30 eV (55%) in rev-vdW-DF2, 0.28 eV (51%) in RPBE. These checks, and any counts of repeated searches, are from calculations in our DFT code, another code. On our DFT code's structures for 81 cases, VASP's barriers and energies differed from that code's by a mean 0.016 eV in r²SCAN+rVV10 (1.4% of their mean size), by 0.009 eV or less in HSE06-D3(BJ) and RPBE (under 1%), and by 0.031 eV in rev-vdW-DF2 (3%). In the 38 quickest of 64 cases that were repeated whole, r²SCAN+rVV10's values differed by a median 0.013 eV (1%). But three of those searches ended with another path or site, and had values up to fourfold, or 1.5 eV, apart.", "In 97 random steps of this kind, searched with one potential, a second search with twice the tries found a path more than 0.1 eV lower, or one with no barrier, in 16, where barriers averaged 0.9 eV. Three slower ones hadn't ended, and neither search can find a mechanism that wasn't among its routes.", "In our DFT code, a finer k-mesh moved barriers and reaction energies by under 0.01 eV on average (under 1%), and by 0.17 eV at most.", "Energies are electronic ones, extrapolated to no smearing, with no zero-point, thermal or entropy terms and no spin–orbit coupling. They hold for this slab and coverage, and the slab's size wasn't varied for this case."], "reacting_bonds": {"site_and_mechanism": "in place of an NH₂ bonded to one Al, with the molecule's hydrogen going straight to the NH₂", "bonds_to_form": ["H150–N103", "Al87–O146"], "bonds_to_break": ["O146–H150"], "bonds_free_to_break_or_stay": ["Al87–N103"]}, "outcome": "One saddle was found on the path.", "values": [{"quantity": "barrier", "definition": "The energy of the saddle less that of the path's start.", "eV": {"r²SCAN+rVV10": 0.96, "HSE06-D3(BJ)": 0.98, "rev-vdW-DF2": 0.9, "RPBE": 1.17}, "agreement": "The slab's 3 methods with dispersion span 0.08 eV, or 8% of r²SCAN+rVV10's value.", "zero_point_term_to_add_eV": {"r²SCAN+rVV10": 0.03}}, {"quantity": "saddle's energy from the gas", "definition": "The energy of the saddle less that of the reactants apart. It's negative where the saddle lies below the gas's level.", "eV": {"r²SCAN+rVV10": 0.35, "HSE06-D3(BJ)": 0.41, "rev-vdW-DF2": 0.35, "RPBE": 1.14}, "agreement": "The slab's 3 methods with dispersion agree on the sign, and span 0.06 eV, or 17% of r²SCAN+rVV10's value. RPBE, without dispersion, has the same sign as r²SCAN+rVV10.", "zero_point_term_to_add_eV": {"r²SCAN+rVV10": 0.07}}, {"quantity": "reverse barrier", "definition": "The energy of the saddle less that of the path's end.", "eV": {"r²SCAN+rVV10": 1.22, "HSE06-D3(BJ)": 1.19, "rev-vdW-DF2": 1.11, "RPBE": 1.29}, "agreement": "The slab's 3 methods with dispersion span 0.11 eV, or 9% of r²SCAN+rVV10's value.", "zero_point_term_to_add_eV": {"r²SCAN+rVV10": 0.03}}, {"quantity": "adsorption energy", "definition": "The energy of the path's start less that of the reactants apart. It's negative where the gas binds, before it reacts. Only places near the reacting sites were searched.", "eV": {"r²SCAN+rVV10": -0.61, "HSE06-D3(BJ)": -0.56, "rev-vdW-DF2": -0.54, "RPBE": -0.02}, "agreement": "The slab's 3 methods with dispersion agree on the sign, and span 0.07 eV, or 11% of r²SCAN+rVV10's value.", "zero_point_term_to_add_eV": {"r²SCAN+rVV10": 0.04}}, {"quantity": "reaction energy", "definition": "The energy of the products apart less that of the reactants apart. It's negative where the step releases energy. The surface after was relaxed from this path's end, and may not be in its lowest form.", "eV": {"r²SCAN+rVV10": -0.54, "HSE06-D3(BJ)": -0.47, "rev-vdW-DF2": -0.47, "RPBE": -0.28}, "agreement": "The slab's 3 methods with dispersion agree on the sign, and span 0.07 eV, or 13% of r²SCAN+rVV10's value. RPBE, without dispersion, has the same sign as r²SCAN+rVV10.", "zero_point_term_to_add_eV": {"r²SCAN+rVV10": -0.02}}, {"quantity": "reaction energy to the lowest product found", "definition": "The same equation's energy, to the lowest product of a separate search over sites and conformers, which a learned potential proposed and DFT relaxed. No path to that product was calculated. This case's series take this value. Its route or site, before it relaxed: in place of an NH₂ bonded to one Al, with the molecule's hydrogen going straight to the NH₂. In it Al87 is bonded to O146, N83, N81 and N93; O146 is bonded to C145 and Al87.", "eV": {"r²SCAN+rVV10": -0.78, "HSE06-D3(BJ)": -0.71, "rev-vdW-DF2": -0.74, "RPBE": -0.57}, "agreement": "The slab's 3 methods with dispersion agree on the sign, and span 0.07 eV, or 9% of r²SCAN+rVV10's value. RPBE, without dispersion, has the same sign as r²SCAN+rVV10."}, {"quantity": "reaction energy before anything leaves", "definition": "The energy of the path's end less that of the reactants apart.", "eV": {"r²SCAN+rVV10": -0.87, "HSE06-D3(BJ)": -0.77, "rev-vdW-DF2": -0.75, "RPBE": -0.15}, "agreement": "The slab's 3 methods with dispersion agree on the sign, and span 0.12 eV, or 14% of r²SCAN+rVV10's value. RPBE, without dispersion, has the same sign as r²SCAN+rVV10.", "zero_point_term_to_add_eV": {"r²SCAN+rVV10": 0.05}}, {"quantity": "desorption energy of what leaves", "definition": "The energy of the products apart less that of the path's end. It includes the surface's relaxation afterwards, and no barrier to it was searched for.", "eV": {"r²SCAN+rVV10": 0.33, "HSE06-D3(BJ)": 0.3, "rev-vdW-DF2": 0.28, "RPBE": -0.14}, "agreement": "The slab's 3 methods with dispersion agree on the sign, and span 0.05 eV, or 15% of r²SCAN+rVV10's value. RPBE, without dispersion, has the opposite sign to r²SCAN+rVV10.", "zero_point_term_to_add_eV": {"r²SCAN+rVV10": -0.07}}], "rate_constants": {"about": "log₁₀ of rates in s⁻¹ over one saddle at one site, by harmonic transition-state theory. Each takes its method's energies, and r²SCAN+rVV10's quantum vibrations of the atoms that the zero-point terms cover, with those under 50 cm⁻¹ raised to that. The spread is that of the methods with dispersion. It isn't the whole error, since tunnelling, other paths, anharmonic motion and the other atoms' entropy are left out. None is given where a barrier is too low for the theory, or from a molecule that the method binds by under 3kT. They haven't been checked against measurements, and aren't rates of growth or etching.", "tables": [{"of": "From the gas over the saddle. It's for a free site and an ideal gas at 1 Torr, and holds while adsorbed molecules mostly desorb again. None is given where they would mostly fill the site.", "rates": [{"celsius": 100, "log10_per_second": {"r²SCAN+rVV10": -5.2, "HSE06-D3(BJ)": -6.1, "rev-vdW-DF2": -5.3, "RPBE": -15.9}, "spread_in_decades": 0.9}, {"celsius": 200, "log10_per_second": {"r²SCAN+rVV10": -4.0, "HSE06-D3(BJ)": -4.7, "rev-vdW-DF2": -4.1, "RPBE": -12.5}, "spread_in_decades": 0.7}, {"celsius": 300, "log10_per_second": {"r²SCAN+rVV10": -3.2, "HSE06-D3(BJ)": -3.8, "rev-vdW-DF2": -3.3, "RPBE": -10.2}, "spread_in_decades": 0.6}, {"celsius": 400, "log10_per_second": {"r²SCAN+rVV10": -2.7, "HSE06-D3(BJ)": -3.2, "rev-vdW-DF2": -2.7, "RPBE": -8.6}, "spread_in_decades": 0.5}]}, {"of": "From the path's start over the saddle. The molecule can desorb instead, so this doesn't rank gases by how readily they react.", "rates": [{"celsius": 100, "log10_per_second": {"r²SCAN+rVV10": -2.0, "HSE06-D3(BJ)": -2.3, "rev-vdW-DF2": -1.2, "RPBE": null}, "spread_in_decades": 1.1}, {"celsius": 200, "log10_per_second": {"r²SCAN+rVV10": 0.7, "HSE06-D3(BJ)": 0.6, "rev-vdW-DF2": 1.4, "RPBE": null}, "spread_in_decades": 0.8}, {"celsius": 300, "log10_per_second": {"r²SCAN+rVV10": 2.5, "HSE06-D3(BJ)": 2.4, "rev-vdW-DF2": 3.1, "RPBE": null}, "spread_in_decades": 0.7}, {"celsius": 400, "log10_per_second": {"r²SCAN+rVV10": 3.8, "HSE06-D3(BJ)": 3.7, "rev-vdW-DF2": 4.3, "RPBE": null}, "spread_in_decades": 0.6}]}, {"of": "Backwards from the path's end over the saddle. The molecule can desorb instead, so this doesn't rank gases by how readily they react.", "rates": [{"celsius": 100, "log10_per_second": {"r²SCAN+rVV10": -5.4, "HSE06-D3(BJ)": -5.0, "rev-vdW-DF2": -3.9, "RPBE": null}, "spread_in_decades": 1.5}, {"celsius": 200, "log10_per_second": {"r²SCAN+rVV10": -2.0, "HSE06-D3(BJ)": -1.6, "rev-vdW-DF2": -0.8, "RPBE": null}, "spread_in_decades": 1.2}, {"celsius": 300, "log10_per_second": {"r²SCAN+rVV10": 0.3, "HSE06-D3(BJ)": 0.5, "rev-vdW-DF2": 1.2, "RPBE": null}, "spread_in_decades": 0.9}, {"celsius": 400, "log10_per_second": {"r²SCAN+rVV10": 1.8, "HSE06-D3(BJ)": 2.1, "rev-vdW-DF2": 2.7, "RPBE": null}, "spread_in_decades": 0.9}]}]}, "notes": ["HSE06-D3(BJ)'s exact exchange is on VASP's coarser grid (PRECFOCK = Fast). "], "states": {"about": "All of these are r²SCAN+rVV10's, unless a key names another method. An atom's number is its place in the cell, and a bonded neighbour is any atom within about 1.3 times the sum of the covalent radii, which at a saddle can be a mere contact. Energies count from the surface before the step, with any arriving gas far away. An imaginary wavenumber is from DFT's curvature along a direction that the optimiser's model gave, so its size is roughly a lower limit. Stiff vibrations are the harmonic ones above 1300 cm⁻¹, of the atoms around the reacting bonds alone. A slab's gap and edges are those of the whole thin slab at its k-points, surface states and underside included, so they aren't the material's own. Where a molecule has no bound empty level, its LUMO is a state of its box. The dipole is the whole cell's, and is positive where its positive end is on top. Bader's charges are from VASP's smooth valence density, in basins that critic2 found, and in tests lay up to 0.23 e from those of our DFT code (about 6% of Si's, and 10% of H's). ", "in_order": [{"state": "the surface before the step", "is": "a minimum", "lengths_Å": {"Al87–N103": 1.83}, "stiff_vibrations_per_cm": [1569, 3299, 3454, 3557], "bonded_neighbours_Å": {"Al87": "N103 1.83, N83 1.89, N93 1.90, N81 1.90", "N103": "H105 1.01, H104 1.02, Al87 1.83"}, "bader_charges_e": {"Al87": 2.42, "N103": -1.62}, "gap_eV": {"r²SCAN+rVV10": 4.14, "HSE06-D3(BJ)": 4.92}, "band_edges_from_the_vacuum_eV": {"r²SCAN+rVV10": {"highest_filled": -5.28, "lowest_empty": -1.14}, "HSE06-D3(BJ)": {"highest_filled": -5.92, "lowest_empty": -1.0}}, "dipole_e_Å": 0.0}, {"state": "the arriving gas", "is": "a molecule of CH₄O", "lengths_Å": {"O146–H150": 0.96}, "stiff_vibrations_per_cm": [1370, 1464, 1486, 1502, 2982, 3036, 3113, 3803], "bonded_neighbours_Å": {"O146": "H150 0.96, C145 1.42", "H150": "O146 0.96"}, "bader_charges_e": {"O146": -1.17, "H150": 0.61}, "homo_lumo_gap_eV": {"r²SCAN+rVV10": 6.37, "HSE06-D3(BJ)": 7.05}}, {"state": "the path's start", "is": "a minimum", "energy_eV": -0.61, "lengths_Å": {"H150–N103": 1.68, "Al87–O146": 3.95, "O146–H150": 1.02, "Al87–N103": 1.86}, "bonded_neighbours_Å": {"Al87": "N103 1.86, N81 1.89, N83 1.89, N93 1.90", "N103": "H105 1.02, H104 1.02, Al87 1.86", "O146": "H150 1.02, C145 1.41", "H150": "O146 1.02"}, "bader_charges_e": {"Al87": 2.41, "N103": -1.61, "O146": -1.25, "H150": 0.64, "sum over the atoms from the gas": -0.07}, "gap_eV": {"r²SCAN+rVV10": 4.0, "HSE06-D3(BJ)": 4.75}, "dipole_e_Å": 0.05}, {"state": "the saddle", "is": "a saddle", "energy_eV": 0.35, "lengths_Å": {"H150–N103": 1.02, "Al87–O146": 2.55, "O146–H150": 1.95, "Al87–N103": 2.01}, "angles_deg": {"O146–H150–N103": 110, "Al87–N103–H150": 107, "H150–O146–Al87": 66, "N103–Al87–O146": 65}, "bonded_neighbours_Å": {"Al87": "N93 1.92, N81 1.92, N83 1.92, N103 2.01", "N103": "H150 1.02, H105 1.02, H104 1.05, Al87 2.01", "O146": "C145 1.39", "H150": "N103 1.02"}, "bader_charges_e": {"Al87": 2.43, "N103": -1.49, "O146": -1.27, "H150": 0.49}, "gap_eV": {"r²SCAN+rVV10": 4.02, "HSE06-D3(BJ)": 4.75}, "dipole_e_Å": 0.12}, {"state": "the path's end", "is": "a minimum", "energy_eV": -0.87, "lengths_Å": {"H150–N103": 1.01, "Al87–O146": 1.73, "O146–H150": 2.63, "Al87–N103": 3.73}, "bonded_neighbours_Å": {"Al87": "O146 1.73, N83 1.88, N81 1.89, N93 1.90", "N103": "H150 1.01, H105 1.02, H104 1.03", "O146": "C145 1.39, Al87 1.73", "H150": "N103 1.01"}, "bader_charges_e": {"Al87": 2.44, "N103": -1.28, "O146": -1.41, "H150": 0.42}, "gap_eV": {"r²SCAN+rVV10": 4.07, "HSE06-D3(BJ)": 4.78}, "dipole_e_Å": 0.13}, {"state": "the surface after the step", "is": "a minimum", "lengths_Å": {"Al87–O146": 1.73}, "stiff_vibrations_per_cm": [1478, 1492, 1504, 2930, 2979, 3019, 3320], "bonded_neighbours_Å": {"Al87": "O146 1.73, N83 1.89, N81 1.89, N93 1.90", "O146": "C145 1.40, Al87 1.73"}, "bader_charges_e": {"Al87": 2.43, "O146": -1.41}, "gap_eV": {"r²SCAN+rVV10": 4.18, "HSE06-D3(BJ)": 4.93}, "band_edges_from_the_vacuum_eV": {"r²SCAN+rVV10": {"highest_filled": -5.43, "lowest_empty": -1.24}, "HSE06-D3(BJ)": {"highest_filled": -6.09, "lowest_empty": -1.16}}, "dipole_e_Å": -0.08}, {"state": "the leaving gas", "is": "a molecule of NH₃", "lengths_Å": {"H150–N103": 1.01}, "stiff_vibrations_per_cm": [1662, 1663, 3447, 3569, 3569], "bonded_neighbours_Å": {"N103": "H105 1.01, H150 1.01, H104 1.01", "H150": "N103 1.01"}, "bader_charges_e": {"N103": -1.22, "H150": 0.41}, "homo_lumo_gap_eV": {"r²SCAN+rVV10": 6.21, "HSE06-D3(BJ)": 6.75}}]}, "structures": {"about": "Positions in Å of the reacting groups and the atoms that hold them, with the vacuum along +z. The slab is periodic in its plane, so two bonded atoms may be printed a cell apart. The minima and saddles are r²SCAN+rVV10's.", "the path's start": "N81 -0.49 7.52 16.62; N83 2.24 8.99 16.62; Al87 0.60 8.75 17.54; N93 -0.30 10.42 17.42; N103 0.97 8.31 19.31; H104 1.89 8.62 19.60; H105 0.29 8.68 19.97; C145 0.81 5.61 21.51; O146 0.70 5.76 20.11; H147 0.81 4.55 21.75; H148 1.75 6.05 21.89; H149 -0.03 6.08 22.04; H150 0.82 6.74 19.86", "the saddle": "N81 -0.46 7.54 16.68; N83 2.21 8.98 16.70; Al87 0.57 8.81 17.68; N93 -0.33 10.46 17.31; N103 0.58 9.45 19.59; H104 1.59 9.68 19.76; H105 0.01 10.26 19.83; C145 2.13 6.94 20.39; O146 1.14 7.03 19.42; H147 1.93 6.12 21.10; H148 3.13 6.73 19.96; H149 2.24 7.86 21.00; H150 0.35 8.65 20.17", "the path's end": "N81 -0.50 7.52 16.60; N83 2.25 8.99 16.62; Al87 0.62 8.74 17.53; N93 -0.28 10.41 17.45; N103 0.47 10.90 20.56; H104 1.36 10.58 20.16; H105 0.70 11.49 21.35; C145 1.51 7.66 20.19; O146 0.77 8.26 19.18; H147 0.99 6.78 20.59; H148 2.51 7.32 19.86; H149 1.68 8.36 21.02; H150 0.01 10.07 20.92"}, "run_times": ["search for the step's paths with the learned potential PET-MAD and D3(BJ) (150 atoms): 8,089 s on 16 vCPUs (AMD EPYC).", "first guesses at the step's saddles with the learned potential PET-MAD and D3(BJ) (150 atoms): 708 s on 16 vCPUs (AMD EPYC).", "searches for saddles and their ends with a learned potential, and not DFT, 3 runs (150 atoms): 19 to 379 s each on one shared H100.", "turning groups about their bonds, with no energies: 4 s on 4 vCPUs (Intel Xeon).", "relaxations with a learned potential, and not DFT, 2 runs (146 to 150 atoms): 32 to 69 s each on one shared H100.", "checks of the proposed structures with the learned potential PET-MAD and D3(BJ), 2 runs (150 atoms): 39 to 188 s each on 8 vCPUs (AMD EPYC, Intel Xeon).", "r²SCAN+rVV10 relaxation in VASP, with the learned potential PET-MAD choosing the steps, 11 runs (144 to 150 atoms): 191 to 459 s each on 32 vCPUs (AMD EPYC, Intel Xeon).", "r²SCAN+rVV10 single point in VASP, after a rough start in RPBE, 14 runs (144 to 150 atoms): 190 to 2,264 s each on 32 vCPUs (AMD EPYC, Intel Xeon).", "r²SCAN+rVV10 relaxation of a molecule in VASP, with the learned potential PET-MAD choosing the steps, 2 runs (4 to 6 atoms): 82 to 160 s each on 8 vCPUs (AMD EPYC, Intel Xeon).", "r²SCAN+rVV10 single point of a molecule in VASP, after a rough start in RPBE, 2 runs (4 to 6 atoms): 86 to 90 s each on 8 vCPUs (AMD EPYC, Intel Xeon).", "r²SCAN+rVV10 search for saddles and their ends in VASP, with the learned potential PET-MAD choosing the steps (150 atoms): 5,347 s on 32 vCPUs (AMD EPYC).", "search for the lowest product with the learned potential PET-MAD and D3(BJ) (150 atoms): 260 s on 16 vCPUs (Intel Xeon).", "rev-vdW-DF2 single point in VASP, after a rough start in RPBE, 6 runs (144 to 150 atoms): 152 to 534 s each on 16 vCPUs (AMD EPYC, Intel Xeon).", "RPBE single point in VASP, after a rough start in RPBE, 6 runs (144 to 150 atoms): 124 to 518 s each on 16 vCPUs (AMD EPYC, Intel Xeon).", "HSE06-D3(BJ) single point in VASP, after a rough start in RPBE, 6 runs (144 to 150 atoms): 277 to 439 s each on 32 vCPUs (AMD EPYC, Intel Xeon).", "rev-vdW-DF2 single point of a molecule in VASP, after a rough start in RPBE, 2 runs (4 to 6 atoms): 34 to 44 s each on 8 vCPUs (Intel Xeon).", "RPBE single point of a molecule in VASP, after a rough start in RPBE, 2 runs (4 to 6 atoms): 26 to 37 s each on 8 vCPUs (AMD EPYC).", "HSE06-D3(BJ) single point of a molecule in VASP, after a rough start in RPBE, 2 runs (4 to 6 atoms): 29 to 50 s each on 8 vCPUs (AMD EPYC, Intel Xeon).", "r²SCAN+rVV10 force constants by finite differences in VASP, 5 runs (144 to 150 atoms): 3,328 to 6,869 s each on 32 vCPUs (AMD EPYC, Intel Xeon).", "r²SCAN+rVV10 force constants by finite differences in VASP, 2 runs (4 to 6 atoms): 529 to 867 s each on 8 vCPUs (AMD EPYC, Intel Xeon)."]}